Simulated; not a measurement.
{"formula": "Tb2Ni2Sn", "space_group": "Immm", "property": "optical response and colour of a metal", "method": {"name": "r²SCAN", "program": "our DFT code", "known_error": "In our tests on 21 metals, its reflectance near 633 nm missed the measured one by 4 percentage points in the median, but by 19 to 28 in copper, TiN and AuAl₂, and in an earlier test by 38 in VN."}, "notes": ["The spectrum is that of independent particles, without local fields or spin–orbit coupling. The free electrons' damping isn't calculated, but taken as 0.1 eV. The transitions between bands are smeared by 0.1 eV, and their lifetimes, which would smooth peaks and dips, are left out.", "A reflectance is a flat surface's at normal incidence, and the colour is that of its mirror reflection in daylight. They and ε are means over polarisations. The film is free-standing and has that mean ε, and the sunlight is AM1.5G. The sphere is far smaller than the wavelength, and a value for a range is a mean over photon energy.", "The 4f electrons of Tb are held in the core, so every transition from or to them is missing.", "The lowest plasmon is taken as the first energy at which ε₁ rises through zero with an ε₂ under 2, or under 5 if that zero is sharp. The strongest peak of energy loss can lie far higher. Over 8 eV ε₁ often grazes zero, so the plasmon can be many eV wide, and another zero could have counted. Its energy hasn't been tested against measurement.", "The remaining notes are on the crystal's structure and ground state.", "Tb is calculated as trivalent, with its 4f electrons held in the core, so their moment and levels are left out. Its PAW file is pslibrary's, regenerated with an added f projector that was set by agreement with VASP.", "The ground state's values with spin–orbit coupling are our DFT code's without it, plus the changes that VASP finds in r²SCAN, since our DFT code can't add it with our PAW files that hold 4f electrons in the core."], "values": {"unscreened_plasma_energy_of_free_electrons_eV": 3.61, "least_unscreened_plasma_energy_over_polarisations_eV": 2.96, "polarisation_of_plasmon_and_onset": "along a", "lowest_plasmon_eV": 14.15, "interband_onset_eV": null, "reflectance_percent": {"450 nm": 49, "550 nm": 54, "633 nm": 55, "650 nm": 55}, "permittivity_at_633_nm": {"ε1": -1.5, "ε2": 20}, "interband_ε2": {"0.5 eV": 43, "0.75 eV": 34, "1 eV": 32, "1.25 eV": 28, "1.5 eV": 25, "2 eV": 19, "3 eV": 11, "5 eV": 7.4}, "plasmonic_quality_−ε1/ε2_at_633_nm": 0.07, "colour_CIELAB": {"L*": 78, "a*": 0, "b*": 4, "C*": 4}, "sunlight_absorbed_by_an_opaque_piece_percent": 44, "daylight_through_a_10_nm_film_percent": 25, "width_of_hyperbolic_range_eV": 0.0, "absorption_of_a_small_sphere_in_water_um2_per_um3": {"400 to 700 nm": 18, "700 to 1350 nm": 5.2}, "mean_interband_ε2_from_800_to_2500_nm": 32}, "structure": {"cell": {"a": 4.27, "b": 5.601, "c": 8.283}, "sites": [["Tb", "4i", 0, 0, 0.2975], ["Ni", "4g", 0, 0.2882, 0], ["Sn", "2b", 0, 0.5, 0.5]], "relaxed_in": "r²SCAN", "starting_structure": "a calculated one from the Materials Project"}, "ground_state": {"method": "r²SCAN", "program": "our DFT code", "energy_above_hull_meV_per_atom": 12, "magnetic_order_without_4f_moments": "none"}, "notes_on_the_results": {"notes": ["The free electrons' plasma energy is 3.61 eV (4.0 along a, 3.0 along b and 3.8 along c). The plasmon is given for light polarised along a, where the crystal conducts best. That polarisation's ε₁ first rises through zero at 2.81 eV, but with an ε₂ of 8.9 that is too damped to count as a plasmon. The lowest zero that is sharp, or has little loss, is the plasmon at 14.15 eV.", "For light polarised along a, the ε₂ of the transitions between bands is already over 1 at 0.3 eV, the lowest energy that is looked at, so no onset is given. A clear window, in which it stays under 1 just above the plasmon, is looked for only where the plasmon lies under 5 eV.", "At 633 nm, by axis, ε is −1.3 + 17i along a, 0.62 + 23i along b and −3.7 + 19i along c. Depending on the polarisation, it reflects 53% along a, 55% along b and 57% along c, a contrast of 5 points by the unrounded values.", "The absorption of a small sphere of it in water has no strong, clear peak between 0.5 and 5 eV, but rises to 64 μm² per μm³ by 5 eV. The sphere's plasmon needs ε₁ near −3.5 and a small ε₂.", "From 2.82 eV to 4.23 eV, ε₁ is negative for one polarisation and positive for another, and that is the widest of several such stretches. But to count as hyperbolic it has to be larger in size than ε₂ in both, and no such range is 0.05 eV wide. Within that stretch it comes nearest at 3.23 eV, where ε is 2.5 + 10i along a, −2.8 + 11i along b and 0.27 + 10i along c."]}, "run_times": {"this_property": ["Our DFT code, r²SCAN single point with independent-particle optics (5 atoms, 600 k-points, 50 empty bands): 6.8 min on 4 vCPUs (AMD EPYC)."]}}